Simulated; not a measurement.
{"film": "amorphous Si₃N₄", "guest": "Hf", "method": "Plane-wave PAW DFT in our DFT code, at Γ, in fixed periodic cells with one added atom of the guest. Many starts were proposed by a learned potential, and r²SCAN found every structure here, with a cutoff of 330 eV, coarse grids and a held total spin. Energies are single points at those structures, with a free spin and the program's search for lower electronic states, in r²SCAN, r²SCAN+rVV10 and PBEsol at 570 eV, and in HSE06 and DD-PBE0 at 510 eV. (The cutoffs are smooth, and the program's warnings quote their upper ends, 10% higher.) Another method may prefer another site, spin or path than r²SCAN's. DD-PBE0 is PBE0 with 1/ε∞ of exact exchange, here 0.24. A full shell with a wide gap was tested for a magnetic state only in r²SCAN. There is no spin–orbit coupling, and no thermal or zero-point term. A cell's highest filled and lowest empty Kohn–Sham levels are given where they lie at the guest, shifted for its images, which can put them outside the gap.", "cells": "The film is modelled by 6 periodic cells, with no surface, which were chosen from 32 for a low energy, a wide gap and few dangling bonds. First learned NEP potentials quenched them from the melt at a median rate of about 20 K/ps and a chosen density, with springs against gas molecules, and the learned PET-MAD-S 1.6 annealed those. r²SCAN, in an earlier build of our DFT code, then aged each by keeping whichever of over 100 local disturbances lowered it, and r²SCAN+rVV10 relaxed it to zero stress. This record uses 4 of them.", "check_against_measurements": "We found no measured energy of solution or charge level to check these against. Ten ions' bonds in silica, two silicate glasses and As₂Se₃ were a mean of 3.7% from those in X-ray absorption, and mostly too long, which missed our mark of 3%. The measured ions have compensating charges nearby, which these lack, and six are in a glass of another composition.", "known_errors": "Cells scatter by a median 0.14 eV, and in 10 trials another seed's first search moved the stablest energy by a mean of 0.15 eV (each about 6% of a typical one), and at worst by 0.65 eV. In cells four times as large, 9 energies at charge +1 moved by a mean of 0.02 eV (about 1%), 16 at +2 by 0.10 eV (2%), and 10 at higher charges by 0.25 eV (5%), and at worst by 0.53 eV. About a tenth of charged sites have a potential that is centred away from the guest, and can be further off. VASP's r²SCAN, at the same structures, differed from 21 energies of solution by a mean of 0.04 eV (1.5%). A search twice as hard found a site over 0.1 eV lower for 16 of 81 charges, and ended that much higher for 3. Real films have rarer and deeper sites, and other defects, than a few small cells do, and their density may differ.", "film_alone": {"atoms_in_a_cell": {"N": 64, "Si": 48}, "density_g_per_cm3": 3.08, "r²SCAN_permittivity_at_Γ_as_a_median_of_three_cells": {"static": 8.44, "optical": 4.11}, "gap_at_Γ_eV": {"r²SCAN": 3.44, "r²SCAN+rVV10": 3.4, "PBEsol": 2.91, "HSE06": 4.31, "DD-PBE0": 4.98}, "flaws_summed_over_these_cells": {"N with 4 bonds": 14, "N with 2 bonds": 8, "Si with 5 bonds": 6}}, "definitions": "An energy of solution is that of moving one atom from its own crystal (hcp Hf, relaxed in each semilocal method on a dense mesh), or from the vacuum, to the lowest site found in a cell. Any electrons go to or from the middle of that method's gap. A real contact sets another Fermi level, and each eV higher adds the charge × 1 eV, so a negative energy needn't mean that the metal dissolves. A charge is the whole cell's, and needn't be the guest's oxidation state. Its images are corrected by Kumagai and Oba's scheme. Charges from 0 to +4 were tried. A learned potential relaxed over 100 starts in a cell, in its voids and its bonds, and at each charge r²SCAN relaxed the lowest few and some others. The guest replaces no atom, so a slow reaction with the film could end lower. A charge has values only if r²SCAN leaves no loose electron, hole or spin in the film in at least half of the cells, though the film's own bonds may take up or give a pair of electrons. A level under 0 or over the gap lies in a band. Two of the film's atoms count as bonded up to 0.33 Å over their covalent radii's sum, unless both are Si, Ge, B or P and they share two or more N, O or C neighbours. A bond is listed as broken or made only if their distance also changes by over 0.5 Å, and a metal's contacts with metals, Si or Ge aren't listed.", "stablest_charge_at_mid-gap": {"r²SCAN": "0", "r²SCAN+rVV10": "0", "PBEsol": "0", "HSE06": "0", "DD-PBE0": "0"}, "its_mean_energy_of_solution_eV": {"from_its_crystal": {"r²SCAN": -0.7, "r²SCAN+rVV10": -0.87, "PBEsol": -0.58}, "from_the_free_atom": {"r²SCAN": -7.06, "r²SCAN+rVV10": -7.56, "PBEsol": -7.64, "HSE06": -6.77, "DD-PBE0": -6.78}}, "references'_moments_μB": {"the_free_atom": 2.0}, "mean_charge_levels_over_the_valence_edge_eV": {"r²SCAN": {"+4/+2": 0.69, "+2/0": 1.12}, "r²SCAN+rVV10": {"+4/+2": 0.67, "+2/0": 1.13}, "PBEsol": {"+4/+2": 0.51, "+2/0": 1.02}, "HSE06": {"+4/+2": 1.35, "+2/0": 1.75}, "DD-PBE0": {"+4/+2": 1.69, "+2/0": 2.08}}, "methods_agree_on": {"the_stablest_charge": true, "the_sign_from_its_crystal": true, "the_sign_from_the_free_atom": true}, "by_charge": {"0": {"mean_from_its_crystal_eV": {"r²SCAN": -0.7, "r²SCAN+rVV10": -0.87, "PBEsol": -0.58}, "mean_from_the_free_atom_eV": {"r²SCAN": -7.06, "r²SCAN+rVV10": -7.56, "PBEsol": -7.64, "HSE06": -6.77, "DD-PBE0": -6.78}, "r²SCAN_lowest_sites": {"cell 1": {"from_its_crystal_eV": -1.02, "film's_bonds_changed": {"broken": {"Si–N": 9}, "made": {"Si–N": 6, "Si–Si": 1}}, "neighbours_Å": "N 2.05, N 2.11, N 2.22, N 2.31, N 2.38, Si 2.58", "guest's_Bader_charge_e": 2.24, "cell's_moment_μB": 0, "highest_filled_level": {"over_the_film's_valence_edge_eV": 0.73, "share_on_the_guest": 0.21}, "atoms_within_3.6_Å_of_the_guest_xyz": "N 1.69 -0.42 1.08; N -1.57 -1.19 0.76; N 0.53 1.97 -0.88; N -0.69 -0.14 -2.20; N -1.86 1.49 0.09; Si 0.82 -2.36 -0.65; Si -2.72 -0.14 0.05; Si -0.98 2.74 -0.82; Si 1.90 1.60 -1.73; Si 2.94 0.75 0.89; N 2.01 0.02 -2.52; Si 0.54 -0.92 -3.05; Si -1.44 -2.90 0.90; N 0.65 -2.51 -2.36; Si 2.89 -1.72 1.11; N 2.50 -2.53 -0.32"}, "cell 2": {"from_its_crystal_eV": -0.93, "film's_bonds_changed": {"broken": {"Si–N": 10}, "made": {"Si–N": 5, "Si–Si": 1}}, "neighbours_Å": "N 2.06, N 2.12, N 2.17, N 2.24, N 2.29, Si 2.94", "cell's_moment_μB": 0, "highest_filled_level": {"over_the_film's_valence_edge_eV": 0.26, "share_on_the_guest": 0.03}, "lowest_empty_level": {"over_the_film's_valence_edge_eV": 3.1, "share_on_the_guest": 0.22}, "atoms_within_3.6_Å_of_the_guest_xyz": "N 1.80 0.93 -0.40; N 0.05 -2.10 -0.31; N -1.79 0.27 1.20; N -0.64 -0.11 -2.14; N 1.10 -0.55 1.93; Si -2.76 -0.82 0.24; Si -1.95 2.05 -0.76; Si -2.00 -1.11 -1.93; N -0.12 2.28 2.10; Si 3.11 -0.18 -0.71; Si 1.78 2.34 -1.36; Si -1.60 1.45 2.47; Si -0.97 -3.09 0.61; Si 1.58 -2.81 -0.77; N 2.49 -1.60 -1.51; Si 2.69 0.01 2.05; Si 0.38 -1.81 2.83; Si 0.10 0.84 -3.31"}, "cell 3": {"from_its_crystal_eV": -0.23, "film's_bonds_changed": {"broken": {"Si–N": 5}, "made": {"Si–N": 2, "Si–Si": 1}}, "neighbours_Å": "N 1.99, N 2.08, N 2.11, N 2.13, N 2.65, Si 2.96", "guest's_Bader_charge_e": 2.42, "cell's_moment_μB": 0, "highest_filled_level": {"over_the_film's_valence_edge_eV": 0.78, "share_on_the_guest": 0.06}, "atoms_within_3.6_Å_of_the_guest_xyz": "N -1.20 1.49 -0.53; N 1.80 0.94 -0.45; N -0.35 0.32 2.06; N -1.37 -1.54 -0.54; N 2.07 -0.88 1.40; Si -0.32 -2.81 -0.75; Si 1.12 -0.22 2.71; Si 1.04 -0.94 -2.61; Si 3.05 0.27 0.46; Si -2.56 1.70 0.55; N 1.10 -2.42 -1.64; Si 1.89 1.45 -2.07; Si -3.01 -1.10 -0.47; N 0.45 -3.11 0.84; Si -0.98 2.44 -1.93; N -3.29 0.11 0.84; Si -0.96 1.59 3.02; Si 2.05 -2.60 1.31"}, "cell 4": {"from_its_crystal_eV": -0.63, "film's_bonds_changed": {"broken": {"Si–N": 3}, "made": {"Si–Si": 1}}, "neighbours_Å": "N 2.02, N 2.15, N 2.18, N 2.42, N 2.62, Si 2.64, N 3.03", "guest's_Bader_charge_e": 2.24, "cell's_moment_μB": 0, "lowest_empty_level": {"over_the_film's_valence_edge_eV": 2.64, "share_on_the_guest": 0.44}, "atoms_within_3.6_Å_of_the_guest_xyz": "N 1.05 -1.73 0.09; N 1.54 1.37 0.61; N -1.60 0.45 -1.41; N 0.60 -0.30 2.33; N -2.02 0.87 1.41; Si -1.41 -1.99 1.00; Si 1.22 1.31 2.25; Si 1.59 -1.66 1.74; Si -2.65 1.42 -0.23; N 1.83 1.25 -2.07; Si -1.87 -1.24 -2.26; Si 2.32 2.12 -0.66; Si 1.61 -2.52 -1.31; N 1.59 -1.45 -2.71; N -1.89 2.91 0.25; N -0.95 -2.63 -2.08; Si -1.59 2.53 1.89; N -1.61 -1.67 2.72; Si -1.62 1.67 -2.74"}}}, "+1": {"mean_from_its_crystal_eV": {"r²SCAN": 0.01, "r²SCAN+rVV10": -0.18, "PBEsol": 0.14}, "mean_from_the_free_atom_eV": {"r²SCAN": -6.36, "r²SCAN+rVV10": -6.87, "PBEsol": -6.92, "HSE06": -6.14, "DD-PBE0": -6.15}, "r²SCAN_lowest_sites": {"cell 1": {"from_its_crystal_eV": -0.2, "charge_correction_in_that_eV": 0.23, "film's_bonds_changed": {"broken": {"Si–N": 9}, "made": {"Si–N": 6, "Si–Si": 1}}, "neighbours_Å": "N 2.06, N 2.11, N 2.17, N 2.21, N 2.29, Si 2.78", "guest's_Bader_charge_e": 2.35, "cell's_moment_μB": 1.0, "guest's_Hirshfeld_moment_μB": 0.26, "highest_filled_level": {"over_the_film's_valence_edge_eV": -0.28, "share_on_the_guest": 0.16}, "lowest_empty_level": {"over_the_film's_valence_edge_eV": 1.43, "share_on_the_guest": 0.24}, "atoms_within_3.6_Å_of_the_guest_xyz": "N 1.68 -0.53 1.05; N -1.49 -1.26 0.80; N 0.54 1.93 -0.81; N -0.66 -0.22 -2.10; N -1.79 1.42 0.22; Si -2.69 -0.22 0.15; Si 0.93 -2.56 -0.54; Si -0.96 2.71 -0.72; Si 1.93 1.56 -1.66; N 2.02 -0.05 -2.40; Si 2.94 0.67 0.96; Si 0.57 -0.97 -2.96; N 0.65 -2.55 -2.21; Si -1.43 -2.96 1.01; Si -2.19 -0.50 -2.72; N -3.20 -0.89 -1.34; N 3.28 1.37 -0.59"}, "cell 2": {"from_its_crystal_eV": 0.07, "charge_correction_in_that_eV": 0.29, "film's_bonds_changed": {"broken": {"Si–N": 5}, "made": {"Si–N": 1, "Si–Si": 1}}, "neighbours_Å": "N 2.04, N 2.08, N 2.13, N 2.25, N 2.28", "cell's_moment_μB": 1.0, "guest's_Hirshfeld_moment_μB": 0.1}, "cell 3": {"from_its_crystal_eV": 0.39, "charge_correction_in_that_eV": 0.29, "film's_bonds_changed": {"broken": {"Si–N": 5}, "made": {"Si–N": 2, "Si–Si": 1}}, "neighbours_Å": "N 1.99, N 2.05, N 2.07, N 2.11, N 2.63, Si 3.20", "guest's_Bader_charge_e": 2.44, "cell's_moment_μB": 1.0, "guest's_Hirshfeld_moment_μB": 0.07, "highest_filled_level": {"over_the_film's_valence_edge_eV": 0.24, "share_on_the_guest": 0.03}, "lowest_empty_level": {"over_the_film's_valence_edge_eV": 1.52, "share_on_the_guest": 0.05}, "atoms_within_3.6_Å_of_the_guest_xyz": "N -1.15 1.51 -0.60; N -0.30 0.33 2.00; N 1.78 0.86 -0.63; N -1.31 -1.50 -0.67; N 2.12 -0.85 1.31; Si 1.19 -0.20 2.62; Si -0.27 -2.79 -0.85; Si -2.51 1.72 0.47; Si 3.07 0.28 0.33; N 1.18 -2.37 -1.72; N 0.50 -3.07 0.74; Si 1.19 -1.00 -2.79; Si -2.97 -1.09 -0.57; Si -0.92 2.46 -2.00; Si 1.97 1.51 -2.18; N -3.23 0.12 0.75; Si -0.89 1.61 2.95; Si 2.10 -2.58 1.23"}, "cell 4": {"from_its_crystal_eV": -0.23, "charge_correction_in_that_eV": 0.38, "film's_bonds_changed": {"broken": {"Si–N": 3}}, "neighbours_Å": "N 2.03, N 2.15, N 2.19, N 2.43, N 2.61, Si 2.65, N 2.94", "guest's_Bader_charge_e": 2.26, "cell's_moment_μB": 1.0, "atoms_within_3.6_Å_of_the_guest_xyz": "N 1.04 -1.74 0.11; N 1.53 1.36 0.63; N -1.60 0.46 -1.42; N 0.60 -0.31 2.34; N -2.03 0.85 1.41; Si -1.42 -2.00 0.98; Si 1.21 1.29 2.27; Si 1.58 -1.68 1.75; N 1.78 1.19 -2.02; Si -2.66 1.39 -0.22; Si -1.88 -1.24 -2.25; Si 2.32 2.09 -0.64; Si 1.58 -2.53 -1.29; N 1.58 -1.49 -2.71; N -0.95 -2.64 -2.08; N -1.94 2.90 0.26; Si -1.61 2.50 1.90; N -1.62 -1.69 2.70; N -0.02 2.46 2.63"}}}, "+2": {"mean_from_its_crystal_eV": {"r²SCAN": 0.49, "r²SCAN+rVV10": 0.28, "PBEsol": 0.29}, "mean_from_the_free_atom_eV": {"r²SCAN": -5.88, "r²SCAN+rVV10": -6.41, "PBEsol": -6.77, "HSE06": -5.95, "DD-PBE0": -5.96}, "r²SCAN_lowest_sites": {"cell 1": {"charge_correction_in_that_eV": 0.91, "film's_bonds_changed": {"broken": {"Si–N": 3}, "made": {"Si–N": 2, "Si–Si": 1}}, "neighbours_Å": "N 1.93, N 2.12, N 2.16, N 2.20, N 2.24, N 2.83", "cell's_moment_μB": 0, "lowest_empty_level": {"over_the_film's_valence_edge_eV": 2.05, "share_on_the_guest": 0.41}, "atoms_within_3.6_Å_of_the_guest_xyz": "N 0.72 1.27 -1.26; N -2.11 0.03 -0.12; N 0.58 -0.54 2.01; N 1.42 -1.50 -0.77; N -0.49 1.83 1.18; Si -2.17 1.47 1.03; N -1.22 0.03 -2.56; Si 0.25 0.92 -2.86; Si 2.08 2.17 -0.84; Si -0.05 -2.14 2.28; Si -2.65 -1.60 0.52; N 2.35 2.04 0.99; Si 3.05 -1.03 -0.59; N -1.58 -2.42 1.59; Si 2.19 -1.35 2.17; Si -2.76 0.39 -1.90; Si 0.93 -2.88 -1.64; Si -0.01 3.44 0.75; N 3.30 -0.71 1.12"}, "cell 2": {"from_its_crystal_eV": 0.57, "charge_correction_in_that_eV": 0.85, "film's_bonds_changed": {"broken": {"Si–N": 3}, "made": {"Si–N": 1}}, "neighbours_Å": "N 2.09, N 2.14, N 2.15, N 2.39, Si 2.56, N 2.58, N 2.80", "guest's_Bader_charge_e": 2.21, "cell's_moment_μB": 0, "lowest_empty_level": {"over_the_film's_valence_edge_eV": 2.18, "share_on_the_guest": 0.39}, "atoms_within_3.6_Å_of_the_guest_xyz": "N -0.21 -2.00 -0.57; N -2.03 0.54 -0.42; N 0.64 2.02 0.37; N 1.50 -0.62 1.75; Si -1.85 -0.99 1.47; N -0.59 -0.04 -2.51; Si 0.16 -1.60 -2.14; N 1.84 -1.30 -1.66; Si 1.58 2.31 -1.06; Si -2.05 0.87 -2.06; N 1.69 1.20 -2.39; Si -0.44 2.77 1.56; Si 0.49 -1.82 2.65; Si 1.80 1.11 2.54; Si -0.93 -3.21 0.28; Si -3.09 1.22 0.72; N 0.25 1.86 2.96; N -2.13 2.48 1.32; N -2.41 -2.52 0.79; N -1.14 -1.35 3.12"}, "cell 3": {"from_its_crystal_eV": 0.4, "charge_correction_in_that_eV": 1.0, "film's_bonds_changed": {"broken": {"Si–N": 4}, "made": {"Si–N": 1, "Si–Si": 1}}, "neighbours_Å": "N 2.06, N 2.13, N 2.18, N 2.30, N 2.33, N 2.46", "cell's_moment_μB": 0, "lowest_empty_level": {"over_the_film's_valence_edge_eV": 1.87, "share_on_the_guest": 0.45}, "atoms_within_3.6_Å_of_the_guest_xyz": "N -0.42 1.52 -1.32; N -2.10 0.27 0.30; N 1.56 0.00 1.51; N 1.56 -0.71 -1.53; N -1.07 -1.60 -1.32; N -0.39 -1.54 1.87; Si 0.36 -0.11 2.73; Si -2.53 -1.20 -0.33; Si 0.29 -1.43 -2.47; N -0.56 1.35 2.86; Si 0.73 2.50 -2.09; Si 2.58 -2.00 -0.76; Si 0.86 -2.88 1.61; N 1.56 -3.15 0.03; Si -3.15 1.58 0.17; Si -1.68 2.15 -2.33"}, "cell 4": {"from_its_crystal_eV": -0.2, "charge_correction_in_that_eV": 0.9, "film's_bonds_changed": {"broken": {"Si–N": 3}, "made": {"Si–N": 1}}, "neighbours_Å": "N 2.09, N 2.13, N 2.16, N 2.20, Si 2.44, N 2.47, N 2.64", "guest's_Bader_charge_e": 2.15, "cell's_moment_μB": 0, "highest_filled_level": {"over_the_film's_valence_edge_eV": -0.28, "share_on_the_guest": 0.24}, "lowest_empty_level": {"over_the_film's_valence_edge_eV": 2.22, "share_on_the_guest": 0.42}, "atoms_within_3.6_Å_of_the_guest_xyz": "N -1.44 -0.34 1.48; N 1.21 -1.52 0.88; N 0.72 0.21 -2.03; N 0.58 2.11 -0.26; Si 1.65 -0.20 1.78; N -0.91 -2.23 -0.56; N -1.93 1.24 -1.32; Si -2.20 -1.56 0.52; Si 0.80 -2.68 -0.20; Si 1.56 1.64 -1.72; Si -1.09 2.57 -0.63; Si -1.13 0.08 3.09; Si -1.65 0.55 -2.91; Si 1.63 -1.02 -2.79; N 1.54 -2.46 -1.77; N -1.80 2.81 0.86; N 0.64 0.09 3.41; Si 1.29 3.04 1.16; N -3.38 -0.95 -0.54"}}}, "+3": {"mean_from_its_crystal_eV": {"r²SCAN": 1.81, "r²SCAN+rVV10": 1.61, "PBEsol": 1.6}, "mean_from_the_free_atom_eV": {"r²SCAN": -4.55, "r²SCAN+rVV10": -5.07, "PBEsol": -5.46, "HSE06": -4.82, "DD-PBE0": -4.82}, "r²SCAN_lowest_sites": {"cell 1": {"from_its_crystal_eV": 2.55, "charge_correction_in_that_eV": 1.65, "film's_bonds_changed": {"broken": {"Si–N": 3}, "made": {"Si–N": 5}}, "neighbours_Å": "N 2.04, N 2.11, N 2.17, N 2.24", "guest's_Bader_charge_e": 2.14, "cell's_moment_μB": 1.0, "guest's_Hirshfeld_moment_μB": 0.53, "highest_filled_level": {"over_the_film's_valence_edge_eV": 0.52, "share_on_the_guest": 0.47}, "lowest_empty_level": {"over_the_film's_valence_edge_eV": 1.82, "share_on_the_guest": 0.56}, "atoms_within_3.6_Å_of_the_guest_xyz": "N -1.33 -1.41 -0.63; N 1.28 0.06 -1.68; N 0.11 0.72 2.04; N -1.44 1.31 -1.11; Si -2.45 -0.30 -1.32; Si 1.74 1.59 1.89; Si 2.88 0.59 -0.79; N 1.16 -2.07 1.94; N 2.42 1.87 0.31; Si 0.70 -0.70 2.97; Si -2.73 1.88 0.00; N -1.99 2.30 1.49; Si 1.53 -1.32 -2.74; Si -1.33 -3.12 -0.49; Si -1.34 1.44 2.81; N -0.95 -1.49 3.02"}, "cell 2": {"from_its_crystal_eV": 1.56, "charge_correction_in_that_eV": 1.8, "film's_bonds_changed": {"broken": {"Si–N": 4}, "made": {"Si–N": 2}}, "neighbours_Å": "N 2.03, N 2.08, N 2.14, N 2.25, N 2.32", "guest's_Bader_charge_e": 2.47, "cell's_moment_μB": 1.0, "guest's_Hirshfeld_moment_μB": 0.12, "atoms_within_3.6_Å_of_the_guest_xyz": "N 1.72 0.94 -0.53; N -1.80 0.64 0.83; N 1.07 -0.65 1.73; N -0.55 -0.15 -2.18; N -0.01 -2.23 -0.63; Si -2.25 1.66 -0.53; Si -0.53 -1.80 -2.22; N -0.17 2.32 2.03; Si 3.01 -0.17 -0.88; Si 2.64 -0.01 1.85; Si 0.22 -1.83 2.66; Si -1.68 1.53 2.32; Si 1.71 2.34 -1.51; N 2.38 -1.63 -1.69; Si -1.11 -3.18 0.39; N -1.33 -1.20 2.99; Si 1.67 -2.93 -0.90; Si 0.00 0.87 -3.45"}, "cell 3": {"from_its_crystal_eV": 1.69, "charge_correction_in_that_eV": 1.8, "film's_bonds_changed": {"broken": {"Si–N": 3}, "made": {"Si–N": 2}}, "neighbours_Å": "N 2.02, N 2.05, N 2.09, N 2.16, N 2.21, N 2.41", "guest's_Bader_charge_e": 2.46, "cell's_moment_μB": 1.0, "guest's_Hirshfeld_moment_μB": 0.01, "atoms_within_3.6_Å_of_the_guest_xyz": "N -1.29 1.55 0.00; N -1.11 -1.57 -0.73; N -0.30 -0.06 2.06; N 2.12 0.35 0.29; N 0.61 1.10 -1.81; N 0.97 -2.04 0.83; Si -0.54 2.44 -1.26; Si -0.29 -1.73 2.23; Si 0.08 -2.82 -0.51; Si 2.38 0.97 -1.39; Si 2.54 -1.18 1.02; Si -2.51 -1.80 0.17; Si -2.76 1.20 0.80; N -1.87 -2.26 1.72; Si 2.76 1.86 0.91; Si -1.18 0.72 3.24; N -3.52 -0.38 0.30; N 2.62 -0.49 -2.36"}, "cell 4": {"from_its_crystal_eV": 1.44, "charge_correction_in_that_eV": 1.98, "film's_bonds_changed": {"broken": {"Si–N": 3}, "made": {"Si–N": 1}}, "neighbours_Å": "N 2.08, N 2.08, N 2.14, N 2.16, N 2.43, N 2.59", "guest's_Bader_charge_e": 2.3, "cell's_moment_μB": 1.0, "guest's_Hirshfeld_moment_μB": 0.32, "highest_filled_level": {"over_the_film's_valence_edge_eV": -1.29, "share_on_the_guest": 0.24}, "lowest_empty_level": {"over_the_film's_valence_edge_eV": 0.44, "share_on_the_guest": 0.31}, "atoms_within_3.6_Å_of_the_guest_xyz": "N 1.24 -1.45 0.85; N -1.41 -0.35 1.49; N 0.74 0.20 -1.99; N 0.62 2.06 -0.20; N -0.88 -2.20 -0.54; N -1.89 1.22 -1.29; Si 1.71 -0.36 1.96; Si -2.20 -1.56 0.54; Si 0.83 -2.68 -0.21; Si 1.59 1.63 -1.69; Si -1.07 2.57 -0.60; Si -1.14 0.07 3.11; Si -1.65 0.55 -2.90; Si 1.65 -1.03 -2.77; N 1.57 -2.46 -1.76; N -1.77 2.81 0.89; N 0.65 0.07 3.41; N -3.36 -0.95 -0.52; Si 1.31 3.06 1.18"}}}, "+4": {"mean_from_its_crystal_eV": {"r²SCAN": 2.54, "r²SCAN+rVV10": 2.33, "PBEsol": 2.17}, "mean_from_the_free_atom_eV": {"r²SCAN": -3.83, "r²SCAN+rVV10": -4.35, "PBEsol": -4.89, "HSE06": -4.35, "DD-PBE0": -4.35}, "r²SCAN_lowest_sites": {"cell 1": {"from_its_crystal_eV": 3.62, "charge_correction_in_that_eV": 3.06, "film's_bonds_changed": {"broken": {"Si–N": 5}, "made": {"Si–N": 5}}, "neighbours_Å": "N 1.99, N 2.08, N 2.10, N 2.15", "guest's_Bader_charge_e": 2.51, "cell's_moment_μB": 0, "lowest_empty_level": {"over_the_film's_valence_edge_eV": 0.7, "share_on_the_guest": 0.57}, "atoms_within_3.6_Å_of_the_guest_xyz": "N -1.25 -1.47 -0.50; N 1.46 -0.09 -1.47; N -1.39 1.20 -1.02; N 0.20 0.60 2.06; Si -2.43 -0.41 -1.24; Si 1.86 1.49 1.96; N 2.53 1.75 0.38; Si -2.69 1.78 0.09; Si 3.10 0.52 -0.72; Si 0.85 -0.80 3.03; N 1.27 -2.21 2.04; N -1.90 2.17 1.56; Si -1.24 1.31 2.87; Si 1.66 -1.45 -2.63; Si -1.22 -3.21 -0.38; Si -0.83 2.58 -2.19; Si 1.76 1.08 -2.85"}, "cell 2": {"from_its_crystal_eV": 2.2, "charge_correction_in_that_eV": 2.86, "film's_bonds_changed": {"broken": {"Si–N": 3}, "made": {"Si–N": 3}}, "neighbours_Å": "N 2.01, N 2.03, N 2.23, N 2.30, N 2.39, N 2.85", "guest's_Bader_charge_e": 2.48, "cell's_moment_μB": 0, "lowest_empty_level": {"over_the_film's_valence_edge_eV": 1.22, "share_on_the_guest": 0.5}, "atoms_within_3.6_Å_of_the_guest_xyz": "N -0.50 -1.46 1.29; N -0.18 0.14 -2.02; N 2.22 -0.21 -0.01; N 0.76 2.06 0.68; N -1.45 0.81 1.72; N -1.53 -2.04 -1.28; Si 2.42 1.44 0.69; Si -0.32 2.01 2.09; Si -1.85 -0.80 2.17; Si -1.63 -0.70 -2.42; Si 0.83 1.33 -2.63; N -2.48 2.04 -0.27; Si -0.56 -3.18 1.03; Si -3.12 1.07 1.04; N 1.94 -1.25 2.62; Si 0.29 -1.77 3.01; N 0.61 -3.45 -0.21; N 0.70 2.89 -1.90; Si -0.16 -3.11 -1.71"}, "cell 3": {"from_its_crystal_eV": 2.48, "charge_correction_in_that_eV": 3.06, "film's_bonds_changed": {"broken": {"Si–N": 3}, "made": {"Si–N": 3}}, "neighbours_Å": "N 2.02, N 2.05, N 2.07, N 2.20, N 2.26, N 2.37", "guest's_Bader_charge_e": 2.47, "cell's_moment_μB": 0, "atoms_within_3.6_Å_of_the_guest_xyz": "N -1.32 1.52 -0.03; N -1.09 -1.57 -0.74; N -0.30 -0.08 2.05; N 0.56 1.01 -1.87; N 2.19 0.51 0.22; N 1.01 -1.99 0.77; Si -0.57 2.39 -1.31; Si -0.28 -1.75 2.20; Si 2.29 0.86 -1.51; Si 0.10 -2.83 -0.55; Si 2.58 -1.12 0.96; Si -2.50 -1.83 0.15; Si -2.79 1.16 0.78; N -1.85 -2.30 1.71; Si -1.20 0.69 3.22; N -3.51 -0.42 0.28; N 2.64 -0.59 -2.37"}, "cell 4": {"from_its_crystal_eV": 1.84, "charge_correction_in_that_eV": 3.05, "film's_bonds_changed": {"broken": {"Si–N": 3}, "made": {"Si–N": 2}}, "neighbours_Å": "N 2.00, N 2.06, N 2.13, N 2.17, N 2.44, N 2.69", "guest's_Bader_charge_e": 2.51, "cell's_moment_μB": 0, "lowest_empty_level": {"over_the_film's_valence_edge_eV": 0.99, "share_on_the_guest": 0.53}, "atoms_within_3.6_Å_of_the_guest_xyz": "N 1.20 -1.43 0.71; N -1.46 -0.35 1.41; N 0.56 2.04 -0.25; N 0.64 0.18 -2.06; N -0.94 -2.16 -0.65; N -1.96 1.23 -1.38; Si -2.27 -1.54 0.44; Si 0.74 -2.67 -0.36; Si 1.50 1.62 -1.80; Si -1.13 2.55 -0.68; Si -1.23 0.12 3.05; Si 2.15 -1.50 2.03; Si 1.56 -1.02 -2.89; N 1.48 -2.46 -1.90; N -1.86 2.81 0.79; N 0.45 0.20 3.44; Si 1.25 3.08 1.09; Si -1.72 0.57 -2.99; N -3.42 -0.92 -0.62"}}}}, "doubts": ["Some of these results are doubtful; see the notes after them."], "notes_on_the_results": {"doubts": ["No lower charge than the stablest was tried.", "At charge 0 in cell 1, the guest binds to or undoes a flaw of the cell's own (N with 2 bonds, N with 4 bonds, Si with 5 bonds), which may hold some of the charge, and may be rarer in a real film.", "At charge 0 in cell 2, the guest binds to or undoes a flaw of the cell's own (N with 4 bonds, Si with 5 bonds), which may hold some of the charge, and may be rarer in a real film.", "At charge 0 in cell 3, the guest binds to or undoes a flaw of the cell's own (N with 2 bonds, N with 4 bonds), which may hold some of the charge, and may be rarer in a real film.", "At charge 0 in cell 4, the guest binds to or undoes a flaw of the cell's own (N with 2 bonds, N with 4 bonds, Si with 5 bonds), which may hold some of the charge, and may be rarer in a real film.", "At charge 0, the cells' sites rank quite differently in PBEsol than in r²SCAN, so the mean there is probably too high, and its levels unsure.", "At charge +1 in cell 1, the guest binds to or undoes a flaw of the cell's own (N with 2 bonds, N with 4 bonds, Si with 5 bonds), which may hold some of the charge, and may be rarer in a real film.", "At charge +1 in cell 2, the guest binds to or undoes a flaw of the cell's own (Si with 5 bonds), which may hold some of the charge, and may be rarer in a real film.", "At charge +1 in cell 3, the guest binds to or undoes a flaw of the cell's own (N with 2 bonds, N with 4 bonds), which may hold some of the charge, and may be rarer in a real film.", "At charge +1 in cell 4, in r²SCAN, r²SCAN+rVV10, PBEsol, HSE06 and DD-PBE0, much of the spin lies in the film, away from the guest.", "At charge +1 in cell 4, the guest binds to or undoes a flaw of the cell's own (N with 2 bonds, N with 4 bonds, Si with 5 bonds), which may hold some of the charge, and may be rarer in a real film.", "At charge +1, the cells' sites rank quite differently in PBEsol than in r²SCAN, so the mean there is probably too high, and its levels unsure.", "At charge +2 in cell 1, the guest binds to or undoes a flaw of the cell's own (N with 2 bonds, N with 4 bonds), which may hold some of the charge, and may be rarer in a real film.", "At charge +2 in cell 2, the guest binds to or undoes a flaw of the cell's own (Si with 5 bonds), which may hold some of the charge, and may be rarer in a real film.", "At charge +2 in cell 3, the guest binds to or undoes a flaw of the cell's own (N with 2 bonds, N with 4 bonds, Si with 5 bonds), which may hold some of the charge, and may be rarer in a real film.", "At charge +2 in cell 4, the guest binds to or undoes a flaw of the cell's own (N with 2 bonds, N with 4 bonds, Si with 5 bonds), which may hold some of the charge, and may be rarer in a real film.", "At charge +3 in cell 1, the guest binds to or undoes a flaw of the cell's own (N with 2 bonds, Si with 5 bonds), which may hold some of the charge, and may be rarer in a real film.", "At charge +3 in cell 2, in r²SCAN, r²SCAN+rVV10, PBEsol, HSE06 and DD-PBE0, much of the spin lies in the film, away from the guest.", "At charge +3 in cell 2, the guest binds to or undoes a flaw of the cell's own (Si with 5 bonds), which may hold some of the charge, and may be rarer in a real film.", "At charge +3 in cell 3, in r²SCAN, r²SCAN+rVV10, PBEsol, HSE06 and DD-PBE0, much of the spin lies in the film, away from the guest.", "At charge +3 in cell 3, the guest binds to or undoes a flaw of the cell's own (N with 2 bonds), which may hold some of the charge, and may be rarer in a real film.", "At charge +3 in cell 4, the guest binds to or undoes a flaw of the cell's own (N with 2 bonds, N with 4 bonds, Si with 5 bonds), which may hold some of the charge, and may be rarer in a real film.", "At charge +4 in cell 1, the guest binds to or undoes a flaw of the cell's own (N with 2 bonds, N with 4 bonds, Si with 5 bonds), which may hold some of the charge, and may be rarer in a real film.", "At charge +4 in cell 2, the guest binds to or undoes a flaw of the cell's own (N with 2 bonds, N with 4 bonds), which may hold some of the charge, and may be rarer in a real film.", "At charge +4 in cell 3, the guest binds to or undoes a flaw of the cell's own (N with 2 bonds), which may hold some of the charge, and may be rarer in a real film.", "At charge +4 in cell 4, the guest binds to or undoes a flaw of the cell's own (N with 2 bonds, N with 4 bonds, Si with 5 bonds), which may hold some of the charge, and may be rarer in a real film."]}, "run_times": ["the guest's starting places, by geometry alone, 4 runs: 28 to 32 s each on 4 vCPUs (Intel Xeon).", "relaxations with a learned potential, and not DFT, 40 runs (113 atoms): 6 to 33 s each on one shared H100.", "relaxations at each charge, in r²SCAN at the searches' cutoff, in our DFT code, 4 runs (113 atoms): 117 to 191 s each on one H100.", "single points in r²SCAN, then r²SCAN+rVV10, then PBEsol, with the search for lower states, in our DFT code, 24 runs (112 to 113 atoms): 47 to 304 s each on 8 vCPUs (AMD EPYC, AMD EPYC 9755, Intel Xeon, Intel Xeon 6975P-C).", "single points in HSE06, then DD-PBE0, with the search for lower states, in our DFT code, 4 runs (112 atoms): 13 to 22 s each on one H200.", "relaxations at each charge, in r²SCAN at the searches' cutoff, in our DFT code, 2 runs (113 atoms): 569 to 1,015 s each on 4 vCPUs (AMD EPYC 9755).", "single points in HSE06, then DD-PBE0, with the search for lower states, in our DFT code, 20 runs (113 atoms): 14 to 38 s each on one H100.", "relaxations of the film with the guest taken out, in r²SCAN at the searches' cutoff, in our DFT code, 4 runs (112 atoms): 251 to 442 s each on 4 vCPUs (AMD EPYC 9755).", "single points in r²SCAN, with the search for lower states, in our DFT code, 4 runs (112 atoms): 104 to 993 s each on 8 vCPUs (AMD EPYC 9755, Intel Xeon 6975P-C).", "the free atom in r²SCAN, in our DFT code (1 atoms): 132 s on 8 vCPUs (AMD EPYC).", "the free atom in r²SCAN+rVV10, in our DFT code (1 atoms): 177 s on 8 vCPUs (AMD EPYC).", "the free atom in PBEsol, in our DFT code (1 atoms): 54 s on 8 vCPUs (AMD EPYC).", "the free atom in HSE06, in our DFT code (1 atoms): 108 s on 8 vCPUs (AMD EPYC).", "the free atom in DD-PBE0, in our DFT code (1 atoms): 217 s on 8 vCPUs (Intel Xeon).", "the guest's own crystal, relaxed in r²SCAN, in our DFT code (2 atoms): 23 s on 8 vCPUs (AMD EPYC).", "the guest's own crystal, relaxed in r²SCAN+rVV10, in our DFT code (2 atoms): 26 s on 8 vCPUs (AMD EPYC).", "the guest's own crystal, relaxed in PBEsol, in our DFT code (2 atoms): 13 s on 8 vCPUs (AMD EPYC)."]}